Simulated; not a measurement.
{"formula": "C17H12N2O4", "space_group": "P-1", "property": "band gap", "method": {"name": "HSE06, without phonons or spin–orbit coupling, but for the values that name the coupling", "program": "dft", "known_error": ""}, "notes": ["HSE06's band edges were sought on its k-mesh, at points where the ground state's bands lie at or near their edges, and where its own levels pointed to a narrower gap. So a place that symmetry doesn't fix is usually taken from those bands, and is only rough.", "Coordinates of k are in the reciprocal axes of the conventional cell."], "values": {"band_gap_eV": 2.76, "gap_type": "indirect", "valence_top_at": "zone-boundary point k = (0, 0, 0.5)", "conduction_bottom_at": "zone-boundary point k = (−0.5, 0.5, 0.5)", "least_direct_gap_eV": 2.84, "least_direct_gap_at": "near k = (−0.06, 0.2, 0.13)", "band_gap_with_spin_orbit_eV": 2.76}, "structure": {"cell": {"a": 7.549, "b": 8.032, "c": 12.155, "alpha": 95.17, "beta": 104.26, "gamma": 103.63}, "sites": [["C", "2i", 0.0148, 0.236, 0.0149], ["C", "2i", 0.0292, 0.1718, 0.8218], ["C", "2i", 0.0676, 0.7789, 0.1028], ["C", "2i", 0.1889, 0.2029, 0.0582], ["C", "2i", 0.2043, 0.139, 0.8641], ["C", "2i", 0.2357, 0.884, 0.5627], ["C", "2i", 0.2326, 0.4112, 0.5825], ["C", "2i", 0.2636, 0.7663, 0.1549], ["C", "2i", 0.2726, 0.4758, 0.6969], ["C", "2i", 0.2844, 0.155, 0.9819], ["C", "2i", 0.3227, 0.2625, 0.4251], ["C", "2i", 0.3591, 0.3357, 0.5412], ["C", "2i", 0.3781, 0.8093, 0.5242], ["C", "2i", 0.4344, 0.6049, 0.2647], ["C", "2i", 0.4412, 0.467, 0.7747], ["C", "2i", 0.4521, 0.1898, 0.393], ["C", "2i", 0.4686, 0.6727, 0.3817], ["H", "2i", 0.0348, 0.8406, 0.2698], ["H", "2i", 0.1025, 0.4163, 0.522], ["H", "2i", 0.1205, 0.8884, 0.4897], ["H", "2i", 0.1774, 0.8058, 0.6213], ["H", "2i", 0.1749, 0.5328, 0.7288], ["H", "2i", 0.1929, 0.2651, 0.3633], ["H", "2i", 0.2472, 0.2164, 0.1501], ["H", "2i", 0.2802, 0.1016, 0.8055], ["H", "2i", 0.3035, 0.0143, 0.6111], ["H", "2i", 0.4213, 0.1304, 0.0146], ["H", "2i", 0.429, 0.1302, 0.3052], ["H", "2i", 0.4715, 0.5142, 0.8655], ["O", "2i", 0.028, 0.7289, 0.804], ["O", "2i", 0.2236, 0.6593, 0.9434], ["O", "2i", 0.2646, 0.6115, 0.1887], ["O", "2i", 0.402, 0.8874, 0.1731], ["N", "2i", 0.085, 0.7137, 0.9051], ["N", "2i", 0.3397, 0.7438, 0.4148]], "relaxed_in": "r²SCAN+rVV10", "starting_structure": "a measured one from the Crystallography Open Database"}, "ground_state": {"method": "r²SCAN+rVV10", "program": "dft", "energy_above_hull_meV_per_atom": 322, "band_gap_eV": 2.01, "magnetic_order": "none"}, "notes_on_the_results": {"notes": ["Spin–orbit coupling doesn't change the gap in r²SCAN on this structure, and so is taken not to change HSE06's.", "The remaining notes are on the crystal's structure and ground state.", "Its volume ends 5% smaller than in the measured structure from which it began. The calculation leaves out thermal and zero-point expansion."]}, "run_times": {"this_property": ["HSE06 single point with band energies (70 atoms, 18 k-points, bands at 7 k-points): 43 s on 32 vCPUs (Intel Xeon).", "r²SCAN single point, 2 runs (70 atoms): 16 s (18 k-points) and 34 s (75 k-points) on 16 vCPUs (Intel Xeon).", "r²SCAN single point with band energies, 2 runs (70 atoms, 18 k-points): 37 s (bands at 59 k-points) and 82 s (bands at 96 k-points) on 16 vCPUs (Intel Xeon).", "r²SCAN+SOC single point with band energies (70 atoms, 18 k-points, with a search for the band edges over many further k-points): 49 s on 16 vCPUs (Intel Xeon).", "Together these used 81 vCPU-minutes.", "Of these, the runs added for a study of the band edges with spin–orbit coupling (methods run: r²SCAN, r²SCAN+SOC) used 58 vCPU-minutes.", "A calculation may also rest on runs that weren't added for it."]}}